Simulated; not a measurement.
{"material": "amorphous Ho₂Ti₂O₇ on 4H-SiC", "family": "amorphous insulators on GaN and silicon carbide", "design": {"channel": "4H-SiC", "host": "Ti", "guest": "Ho", "share": 0.5, "nitrogen": 0}, "what": "one cell of amorphous Ho₂Ti₂O₇", "formula": "Ho18Ti18O63", "method": "Quenched from the melt with the learned potential PET-MAD, which also gave the vibrations, and relaxed with its cell in r²SCAN (our DFT code). The gap with vibrations is from one snapshot, so its difference from the gap at rest is noisy. A gap is at Γ. It passes over one filled level for every 20 anions, and up to as many empty ones that are spread over fewer than ten atoms. The optical permittivity is from r²SCAN in VASP.", "check_against_measurements": {"summary": "Barriers for holes were compared with 18 photoemission values from three groups, mostly of simple oxides on GaN. A change of insulator within one group's values was 0.63 eV off, against 1.03 eV for predicting no change, but among the metal oxides alone it was hardly better than predicting no change. Barriers for electrons failed the same check (1.6 eV off, no better than no change), and oxynitrides, the interface's own dipole and the other properties are unchecked.", "properties": {"barrier for holes": {"bar": "missed, with an error in a change of 0.63 eV, where 0.5 was allowed and predicting no change gives 1.03", "least_change_taken_as_resolved": "0.65 eV"}}, "failed": {"barrier for electrons": "an error in a change of 1.63 eV, against a bar of 0.50 and 1.60 for predicting no change"}}, "known_limit": "Against 12 measured cases on GaN and SiC, ten of this method's conduction edges were within about 0.8 eV, as often high as low. MgO's was about 3 eV too low, and that of an oxide of Al and Ti 1.5 eV too high. So a change in the barrier for electrons between insulators was no better than predicting none. Where our DFT code holds a lanthanide's 4f shell in the core, it uses pslibrary's PAW files with an added f projector. That projector was set by agreement with VASP, so a repeat in VASP isn't wholly independent.", "caveats": ["The learned potential treated Ho as Y. DFT has Ho with its 4f shell in the core, so the edges leave out any 4f levels.", "By our own rule, a cell is partly crystallised if its cations' strongest Bragg peak is over half a perfect crystal's. Glassy ones have 0.15 to 0.4 of it, and some lie between.", "The hybrid's gaps of these glasses can miss those of real films by about 2 eV either way. Silica's is 9.9 eV against a measured 8.9 (Afanas'ev and Stesmans, 2000), and MgO's barriers on GaN are 2.3 eV for holes and 0.1 for electrons, against a measured 1.2 and 2.8 (Supardan and colleagues, 2019)."], "quench_ps": 13.8, "partly_crystallised": false, "density_g_cm3": 5.845, "optical_permittivity_zz": 4.087, "gap_ev": {"r2scan": 3.958, "hse06": 5.008, "dielectric_dependent_pbe0": 5.726, "dielectric_dependent_pbe0_with_vibrations": 5.617}, "cations": {"Ho": {"anions_around": 6.722, "median_bond_angstrom": 2.289}, "Ti": {"anions_around": 5.0, "median_bond_angstrom": 1.903}}, "largest_force_left_ev_angstrom": 0.019, "structure_from_learned_potential": {"lattice_angstrom": [[11.184, 0.0, 0.0], [0.0, 11.184, 0.0], [0.0, 0.0, 11.184]], "sites_fractional": [["Ho", 0.8711, 0.9519, 0.3898], ["Ho", 0.5446, 0.5863, 0.5263], ["Ho", 0.0363, 0.4365, 0.6053], ["Ti", 0.7638, 0.8667, 0.1418], ["Ti", 0.5229, 0.0947, 0.0762], ["O", 0.0265, 0.9237, 0.7958], ["O", 0.0223, 0.5489, 0.0187], ["Ho", 0.3719, 0.0265, 0.5955], ["O", 0.9473, 0.6743, 0.818], ["O", 0.6023, 0.8239, 0.8698], ["O", 0.6939, 0.7238, 0.5699], ["O", 0.9158, 0.4426, 0.4341], ["O", 0.2769, 0.4716, 0.1905], ["Ho", 0.2381, 0.1526, 0.1281], ["O", 0.1973, 0.9661, 0.2312], ["O", 0.3447, 0.8705, 0.8768], ["O", 0.5111, 0.8989, 0.6668], ["O", 0.9703, 0.1174, 0.4384], ["Ti", 0.9877, 0.0386, 0.0763], ["O", 0.889, 0.0746, 0.9574], ["Ti", 0.4612, 0.2388, 0.8562], ["O", 0.15, 0.0516, 0.9828], ["Ho", 0.9648, 0.6237, 0.3769], ["O", 0.5596, 0.7216, 0.3666], ["Ti", 0.0895, 0.5689, 0.8566], ["O", 0.403, 0.2003, 0.0134], ["Ti", 0.77, 0.3957, 0.4994], ["Ti", 0.1697, 0.9117, 0.3786], ["O", 0.2458, 0.0643, 0.7503], ["O", 0.4507, 0.0212, 0.3981], ["O", 0.2944, 0.8178, 0.41], ["O", 0.8176, 0.3426, 0.166], ["O", 0.0319, 0.4398, 0.2101], ["O", 0.8672, 0.9884, 0.1995], ["O", 0.117, 0.3095, 0.4383], ["Ti", 0.8837, 0.4815, 0.1034], ["Ti", 0.9884, 0.8158, 0.9075], ["O", 0.1328, 0.557, 0.456], ["O", 0.5883, 0.1239, 0.9155], ["O", 0.3795, 0.578, 0.4313], ["Ti", 0.4784, 0.3076, 0.5818], ["O", 0.3097, 0.2387, 0.2843], ["O", 0.6878, 0.5173, 0.3925], ["O", 0.7807, 0.4889, 0.9724], ["Ho", 0.949, 0.2802, 0.3045], ["Ho", 0.4036, 0.5848, 0.0956], ["Ti", 0.1022, 0.1688, 0.5158], ["O", 0.1548, 0.3053, 0.0241], ["Ho", 0.7248, 0.9836, 0.8926], ["O", 0.5371, 0.3811, 0.8542], ["O", 0.5829, 0.5327, 0.1693], ["Ho", 0.1437, 0.2156, 0.8421], ["O", 0.3582, 0.2075, 0.5114], ["O", 0.0279, 0.8711, 0.0623], ["O", 0.6247, 0.408, 0.6055], ["O", 0.627, 0.7555, 0.1385], ["O", 0.4965, 0.1838, 0.6953], ["Ti", 0.1963, 0.9129, 0.7848], ["Ti", 0.149, 0.4503, 0.0867], ["Ti", 0.6656, 0.8771, 0.608], ["O", 0.4062, 0.9924, 0.1229], ["O", 0.9197, 0.6313, 0.5775], ["O", 0.0393, 0.1577, 0.176], ["O", 0.384, 0.4299, 0.6093], ["O", 0.4737, 0.6366, 0.9143], ["Ho", 0.3643, 0.502, 0.7967], ["Ti", 0.6687, 0.6527, 0.2717], ["Ho", 0.2752, 0.4251, 0.382], ["O", 0.7598, 0.2731, 0.3998], ["O", 0.3141, 0.3047, 0.8172], ["O", 0.7129, 0.9747, 0.4964], ["O", 0.2407, 0.5329, 0.9561], ["O", 0.1939, 0.0315, 0.4901], ["O", 0.1836, 0.5717, 0.7137], ["O", 0.3404, 0.7466, 0.1577], ["O", 0.4298, 0.665, 0.6816], ["O", 0.7196, 0.5976, 0.7674], ["O", 0.5135, 0.3225, 0.4094], ["Ho", 0.2335, 0.8672, 0.0544], ["Ho", 0.2605, 0.6747, 0.5533], ["Ho", 0.7297, 0.4081, 0.7935], ["Ti", 0.8267, 0.6946, 0.69], ["O", 0.6587, 0.9819, 0.0867], ["O", 0.0734, 0.2345, 0.6589], ["O", 0.0295, 0.8254, 0.3978], ["O", 0.7852, 0.7908, 0.2972], ["O", 0.246, 0.8501, 0.651], ["O", 0.7899, 0.8666, 0.7207], ["Ho", 0.4433, 0.8572, 0.2814], ["Ho", 0.6435, 0.3596, 0.2541], ["O", 0.8143, 0.8139, 0.9901], ["Ho", 0.6712, 0.6586, 0.9633], ["O", 0.1446, 0.7612, 0.9], ["Ti", 0.4625, 0.7841, 0.804], ["Ti", 0.4378, 0.179, 0.3553], ["O", 0.8341, 0.5942, 0.2054], ["O", 0.5504, 0.1862, 0.213], ["O", 0.0366, 0.4255, 0.8133], ["O", 0.8493, 0.3713, 0.6457]]}, "structure_after_r2scan": {"lattice_angstrom": [[11.166, 0.052, 0.031], [0.052, 11.074, -0.053], [0.031, -0.053, 11.116]], "sites_fractional": [["Ho", 0.8719, 0.9494, 0.3909], ["Ho", 0.5437, 0.586, 0.526], ["Ho", 0.0373, 0.4356, 0.6059], ["Ti", 0.7618, 0.8686, 0.1434], ["Ti", 0.5209, 0.0955, 0.0738], ["O", 0.0263, 0.9236, 0.7942], ["O", 0.0232, 0.5502, 0.0206], ["Ho", 0.3714, 0.0264, 0.5935], ["O", 0.9486, 0.6724, 0.8169], ["O", 0.6002, 0.825, 0.8714], ["O", 0.6939, 0.722, 0.5705], ["O", 0.9179, 0.4413, 0.4356], ["O", 0.2779, 0.4724, 0.1945], ["Ho", 0.2384, 0.1501, 0.1272], ["O", 0.1957, 0.9658, 0.2294], ["O", 0.3433, 0.8734, 0.878], ["O", 0.5088, 0.8982, 0.6659], ["O", 0.9687, 0.1171, 0.4365], ["Ti", 0.9881, 0.0384, 0.0777], ["O", 0.8869, 0.0711, 0.9598], ["Ti", 0.4605, 0.2376, 0.854], ["O", 0.1504, 0.05, 0.9805], ["Ho", 0.9728, 0.6172, 0.3734], ["O", 0.5583, 0.7234, 0.3707], ["Ti", 0.0917, 0.5674, 0.8574], ["O", 0.4001, 0.2008, 0.0114], ["Ti", 0.7704, 0.3976, 0.4998], ["Ti", 0.1691, 0.9098, 0.3772], ["O", 0.2452, 0.0683, 0.7478], ["O", 0.4508, 0.0185, 0.3964], ["O", 0.2943, 0.815, 0.4072], ["O", 0.821, 0.343, 0.1675], ["O", 0.0316, 0.4463, 0.2162], ["O", 0.8669, 0.9892, 0.2019], ["O", 0.1182, 0.3083, 0.4405], ["Ti", 0.8836, 0.4827, 0.1027], ["Ti", 0.9891, 0.8151, 0.9066], ["O", 0.1363, 0.553, 0.4577], ["O", 0.5876, 0.1224, 0.9131], ["O", 0.3806, 0.5781, 0.431], ["Ti", 0.4794, 0.307, 0.5802], ["O", 0.3097, 0.2367, 0.2834], ["O", 0.6878, 0.5167, 0.3922], ["O", 0.7792, 0.4897, 0.9725], ["Ho", 0.9503, 0.2813, 0.3062], ["Ho", 0.4038, 0.581, 0.0958], ["Ti", 0.0994, 0.1668, 0.5169], ["O", 0.1562, 0.3053, 0.0277], ["Ho", 0.7249, 0.9815, 0.8934], ["O", 0.5355, 0.3816, 0.8515], ["O", 0.5828, 0.5328, 0.1697], ["Ho", 0.1446, 0.2199, 0.8422], ["O", 0.3602, 0.2075, 0.5089], ["O", 0.0288, 0.8694, 0.0642], ["O", 0.6242, 0.4088, 0.6052], ["O", 0.6233, 0.7582, 0.1405], ["O", 0.4945, 0.1801, 0.6925], ["Ti", 0.1961, 0.9165, 0.7849], ["Ti", 0.1502, 0.4521, 0.0908], ["Ti", 0.6647, 0.8776, 0.6086], ["O", 0.4042, 0.9935, 0.1227], ["O", 0.9216, 0.6327, 0.5741], ["O", 0.0414, 0.1591, 0.1765], ["O", 0.383, 0.4302, 0.6076], ["O", 0.4731, 0.6363, 0.9144], ["Ho", 0.3651, 0.5027, 0.7965], ["Ti", 0.6682, 0.6548, 0.2737], ["Ho", 0.2795, 0.4214, 0.3849], ["O", 0.7609, 0.2736, 0.3989], ["O", 0.3134, 0.3069, 0.8155], ["O", 0.7137, 0.9757, 0.4977], ["O", 0.2427, 0.5321, 0.9581], ["O", 0.1953, 0.0308, 0.4896], ["O", 0.1847, 0.5701, 0.7135], ["O", 0.3405, 0.7451, 0.1555], ["O", 0.4291, 0.6633, 0.6808], ["O", 0.7183, 0.6006, 0.7698], ["O", 0.5109, 0.3264, 0.4059], ["Ho", 0.2333, 0.8656, 0.0533], ["Ho", 0.2612, 0.6736, 0.553], ["Ho", 0.7266, 0.4119, 0.7931], ["Ti", 0.8268, 0.6948, 0.689], ["O", 0.6582, 0.9841, 0.0857], ["O", 0.0687, 0.2345, 0.6607], ["O", 0.0292, 0.8223, 0.3962], ["O", 0.7804, 0.7947, 0.2989], ["O", 0.2485, 0.8516, 0.65], ["O", 0.789, 0.8671, 0.7222], ["Ho", 0.4432, 0.8544, 0.2791], ["Ho", 0.6457, 0.3603, 0.2538], ["O", 0.8122, 0.8122, 0.9906], ["Ho", 0.6682, 0.6606, 0.9648], ["O", 0.1455, 0.7604, 0.8998], ["Ti", 0.4612, 0.7846, 0.8038], ["Ti", 0.4394, 0.1775, 0.3523], ["O", 0.8333, 0.5965, 0.2065], ["O", 0.5516, 0.1891, 0.2102], ["O", 0.0425, 0.4206, 0.8151], ["O", 0.8498, 0.3771, 0.6478]]}, "run_times": ["r²SCAN and HSE06 on the channel's crystal in our DFT code (8 atoms): 8 s on 16 vCPUs (Intel Xeon).", "melt, quench and vibrations of the glass with PET-MAD, 6 runs (99 atoms): 982 to 1,122 s each on 4 vCPUs (Intel Xeon).", "r²SCAN relaxation of the glass in our DFT code, 6 runs (99 atoms): 205 to 442 s each on 16 vCPUs (AMD EPYC, Intel Xeon).", "levels of the glass in our DFT code, once with HSE06 and twice with dielectric-dependent PBE0, 6 runs (99 atoms): 241 to 452 s each on 16 vCPUs (AMD EPYC).", "melt and quench of the insulator on the channel with PET-MAD, 10 runs (279 atoms): 628 to 1,791 s each on 16 vCPUs (AMD EPYC, Intel Xeon).", "r²SCAN relaxation of the stack in our DFT code, 10 runs (375 atoms): 253 to 463 s each on 16 vCPUs (AMD EPYC, Intel Xeon)."]}